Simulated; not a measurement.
{"formula": "SrSnO3", "space_group": "Pnma", "property": "shifts of the vibrations at Γ with pressure", "method": {"name": "harmonic modes at Γ, from force constants by perturbation theory in r²SCAN, in cells with 2% less and more volume, with the shape and atoms relaxed", "program": "The DFT code, with our own scripts for the modes and their slopes", "known_error": "In our tests on 14 insulators without moments, half of 62 measured slopes, all under 10 cm⁻¹ per GPa, were met within 0.4, and nine in ten within 1.1."}, "notes": ["A Grüneisen parameter is −d ln ν/d ln V, and a slope is that times the frequency over the bulk modulus, both at zero pressure and 0 K.", "In our tests, two codes' Grüneisen parameters differed by up to 0.15 for lines above 170 cm⁻¹, and mostly by up to 0.4 for those from 90 to 150, and none under 90 was compared. For a line near 90 cm⁻¹ that pressure softens fast, they were −5.9 and −4.4.", "Polar modes are taken at their transverse frequencies.", "The values leave out spin–orbit coupling.", "The remaining notes are on the crystal's structure and ground state.", "The gap in r²SCAN is typically 20 to 30% too narrow, by our tests."], "structure": {"cell": {"a": 5.73, "b": 8.087, "c": 5.721}, "sites": [["Sr", "4c", 0.0268, 0.25, 0.4944], ["Sn", "4a", 0, 0, 0], ["O", "4c", 0.4865, 0.25, 0.5673], ["O", "8d", 0.2178, 0.5354, 0.7174]], "relaxed_in": "r²SCAN", "starting_structure": "a measured one from the Crystallography Open Database"}, "values": {"highest_mode_slope_cm-1_per_GPa": 7.3, "highest_mode_gruneisen_parameter": 1.59, "least_gruneisen_parameter_of_modes_from_50_cm-1": 0.4, "modes": [{"frequency_cm-1": 96, "symmetry": "Ag", "allowed_in": "Raman", "gruneisen_parameter": 1.7, "slope_cm-1_per_GPa": 1.0, "kinetic_energy_and_motion": "Sr 75%, O 25%"}, {"frequency_cm-1": 98, "symmetry": "Au", "allowed_in": "neither Raman nor infrared", "gruneisen_parameter": 1.5, "slope_cm-1_per_GPa": 0.9, "kinetic_energy_and_motion": "Sr 69%, Sn 20%"}, {"frequency_cm-1": 107, "symmetry": "B1u", "allowed_in": "infrared", "gruneisen_parameter": 2.0, "slope_cm-1_per_GPa": 1.3, "kinetic_energy_and_motion": "Sr 82%"}, {"frequency_cm-1": 116, "symmetry": "B3u", "allowed_in": "infrared", "gruneisen_parameter": 2.0, "slope_cm-1_per_GPa": 1.5, "kinetic_energy_and_motion": "Sr 76%, Sn 18%"}, {"frequency_cm-1": 117, "symmetry": "Ag", "allowed_in": "Raman", "gruneisen_parameter": 2.2, "slope_cm-1_per_GPa": 1.6, "kinetic_energy_and_motion": "Sr 51%, O 49%"}, {"frequency_cm-1": 118, "symmetry": "B2g", "allowed_in": "Raman", "gruneisen_parameter": 1.8, "slope_cm-1_per_GPa": 1.3, "kinetic_energy_and_motion": "Sr 97%"}, {"frequency_cm-1": 125, "symmetry": "B2u", "allowed_in": "infrared", "gruneisen_parameter": 1.2, "slope_cm-1_per_GPa": 0.9, "kinetic_energy_and_motion": "Sn 72%, O 25%"}, {"frequency_cm-1": 130, "symmetry": "B2g", "allowed_in": "Raman", "gruneisen_parameter": 1.0, "slope_cm-1_per_GPa": 0.8, "kinetic_energy_and_motion": "O 71%, Sr 29%"}, {"frequency_cm-1": 133, "symmetry": "Au", "allowed_in": "neither Raman nor infrared", "gruneisen_parameter": 1.4, "slope_cm-1_per_GPa": 1.1, "kinetic_energy_and_motion": "Sn 59%, Sr 28%"}, {"frequency_cm-1": 133, "symmetry": "B1g", "allowed_in": "Raman", "gruneisen_parameter": 0.9, "slope_cm-1_per_GPa": 0.8, "kinetic_energy_and_motion": "O 85%"}, {"frequency_cm-1": 140, "symmetry": "B3g", "allowed_in": "Raman", "gruneisen_parameter": 2.5, "slope_cm-1_per_GPa": 2.1, "kinetic_energy_and_motion": "Sr 97%"}, {"frequency_cm-1": 146, "symmetry": "B2u", "allowed_in": "infrared", "gruneisen_parameter": 2.4, "slope_cm-1_per_GPa": 2.2, "kinetic_energy_and_motion": "Sr 58%, Sn 30%"}, {"frequency_cm-1": 148, "symmetry": "B3u", "allowed_in": "infrared", "gruneisen_parameter": 2.3, "slope_cm-1_per_GPa": 2.1, "kinetic_energy_and_motion": "Sr 64%, Sn 23%"}, {"frequency_cm-1": 152, "symmetry": "B2g", "allowed_in": "Raman", "gruneisen_parameter": 2.0, "slope_cm-1_per_GPa": 1.9, "kinetic_energy_and_motion": "Sr 72%, O 28%"}, {"frequency_cm-1": 157, "symmetry": "B1u", "allowed_in": "infrared", "gruneisen_parameter": 2.1, "slope_cm-1_per_GPa": 2.1, "kinetic_energy_and_motion": "Sr 60%, Sn 27%"}, {"frequency_cm-1": 158, "symmetry": "Au", "allowed_in": "neither Raman nor infrared", "gruneisen_parameter": 0.4, "slope_cm-1_per_GPa": 0.4, "kinetic_energy_and_motion": "Sn 95%"}, {"frequency_cm-1": 165, "symmetry": "B1g", "allowed_in": "Raman", "gruneisen_parameter": 1.8, "slope_cm-1_per_GPa": 1.9, "kinetic_energy_and_motion": "Sr 78%, O 22%"}, {"frequency_cm-1": 175, "symmetry": "Ag", "allowed_in": "Raman", "gruneisen_parameter": 1.81, "slope_cm-1_per_GPa": 1.9, "kinetic_energy_and_motion": "Sr 69%, O 31%"}, {"frequency_cm-1": 211, "symmetry": "B3u", "allowed_in": "infrared", "gruneisen_parameter": 1.72, "slope_cm-1_per_GPa": 2.2, "kinetic_energy_and_motion": "Sn 64%, O 35%"}, {"frequency_cm-1": 222, "symmetry": "B1u", "allowed_in": "infrared", "gruneisen_parameter": 1.71, "slope_cm-1_per_GPa": 2.3, "kinetic_energy_and_motion": "O 51%, Sn 38%"}, {"frequency_cm-1": 229, "symmetry": "Au", "allowed_in": "neither Raman nor infrared", "gruneisen_parameter": 0.88, "slope_cm-1_per_GPa": 1.2, "kinetic_energy_and_motion": "O 89%"}, {"frequency_cm-1": 233, "symmetry": "B3u", "allowed_in": "infrared", "gruneisen_parameter": 0.73, "slope_cm-1_per_GPa": 1.0, "kinetic_energy_and_motion": "O 85%"}, {"frequency_cm-1": 234, "symmetry": "Ag", "allowed_in": "Raman", "gruneisen_parameter": 1.2, "slope_cm-1_per_GPa": 1.7, "kinetic_energy_and_motion": "O 96%"}, {"frequency_cm-1": 242, "symmetry": "B1u", "allowed_in": "infrared", "gruneisen_parameter": 0.85, "slope_cm-1_per_GPa": 1.3, "kinetic_energy_and_motion": "O 74%, Sn 25%"}, {"frequency_cm-1": 243, "symmetry": "B2u", "allowed_in": "infrared", "gruneisen_parameter": 0.73, "slope_cm-1_per_GPa": 1.1, "kinetic_energy_and_motion": "O 62%, Sn 37%"}, {"frequency_cm-1": 260, "symmetry": "B2u", "allowed_in": "infrared", "gruneisen_parameter": 1.06, "slope_cm-1_per_GPa": 1.7, "kinetic_energy_and_motion": "Sn 75%, O 23%"}, {"frequency_cm-1": 263, "symmetry": "Ag", "allowed_in": "Raman", "gruneisen_parameter": 1.55, "slope_cm-1_per_GPa": 2.5, "kinetic_energy_and_motion": "O 98%"}, {"frequency_cm-1": 263, "symmetry": "Au", "allowed_in": "neither Raman nor infrared", "gruneisen_parameter": 0.97, "slope_cm-1_per_GPa": 1.6, "kinetic_energy_and_motion": "Sn 85%"}, {"frequency_cm-1": 264, "symmetry": "B1u", "allowed_in": "infrared", "gruneisen_parameter": 0.97, "slope_cm-1_per_GPa": 1.6, "kinetic_energy_and_motion": "Sn 73%, O 26%"}, {"frequency_cm-1": 264, "symmetry": "B3u", "allowed_in": "infrared", "gruneisen_parameter": 1.75, "slope_cm-1_per_GPa": 2.9, "kinetic_energy_and_motion": "Sn 54%, O 25%, Sr 21%"}, {"frequency_cm-1": 277, "symmetry": "B3u", "allowed_in": "infrared", "gruneisen_parameter": 1.29, "slope_cm-1_per_GPa": 2.2, "kinetic_energy_and_motion": "O 63%, Sn 36%"}, {"frequency_cm-1": 281, "symmetry": "B3g", "allowed_in": "Raman", "gruneisen_parameter": 0.95, "slope_cm-1_per_GPa": 1.6, "kinetic_energy_and_motion": "O 97%"}, {"frequency_cm-1": 308, "symmetry": "B1g", "allowed_in": "Raman", "gruneisen_parameter": 1.53, "slope_cm-1_per_GPa": 2.9, "kinetic_energy_and_motion": "O 93%"}, {"frequency_cm-1": 321, "symmetry": "Au", "allowed_in": "neither Raman nor infrared", "gruneisen_parameter": 1.78, "slope_cm-1_per_GPa": 3.5, "kinetic_energy_and_motion": "O 76%, Sn 21%"}, {"frequency_cm-1": 325, "symmetry": "B2u", "allowed_in": "infrared", "gruneisen_parameter": 1.64, "slope_cm-1_per_GPa": 3.3, "kinetic_energy_and_motion": "O 70%, Sn 30%"}, {"frequency_cm-1": 325, "symmetry": "B2g", "allowed_in": "Raman", "gruneisen_parameter": 1.3, "slope_cm-1_per_GPa": 2.6, "kinetic_energy_and_motion": "O 98%"}, {"frequency_cm-1": 325, "symmetry": "B1u", "allowed_in": "infrared", "gruneisen_parameter": 1.45, "slope_cm-1_per_GPa": 2.9, "kinetic_energy_and_motion": "O 64%, Sn 33%"}, {"frequency_cm-1": 335, "symmetry": "B1u", "allowed_in": "infrared", "gruneisen_parameter": 1.39, "slope_cm-1_per_GPa": 2.9, "kinetic_energy_and_motion": "O 68%, Sn 31%"}, {"frequency_cm-1": 351, "symmetry": "B1u", "allowed_in": "infrared", "gruneisen_parameter": 1.04, "slope_cm-1_per_GPa": 2.2, "kinetic_energy_and_motion": "O 86%"}, {"frequency_cm-1": 372, "symmetry": "B2g", "allowed_in": "Raman", "gruneisen_parameter": 0.87, "slope_cm-1_per_GPa": 2.0, "kinetic_energy_and_motion": "O 99%"}, {"frequency_cm-1": 381, "symmetry": "B3u", "allowed_in": "infrared", "gruneisen_parameter": 1.02, "slope_cm-1_per_GPa": 2.4, "kinetic_energy_and_motion": "O 78%, Sn 21%"}, {"frequency_cm-1": 395, "symmetry": "B3g", "allowed_in": "Raman", "gruneisen_parameter": 1.09, "slope_cm-1_per_GPa": 2.7, "kinetic_energy_and_motion": "O 100%"}, {"frequency_cm-1": 404, "symmetry": "Ag", "allowed_in": "Raman", "gruneisen_parameter": 1.1, "slope_cm-1_per_GPa": 2.7, "kinetic_energy_and_motion": "O 100%"}, {"frequency_cm-1": 431, "symmetry": "B2g", "allowed_in": "Raman", "gruneisen_parameter": 1.1, "slope_cm-1_per_GPa": 2.9, "kinetic_energy_and_motion": "O 100%"}, {"frequency_cm-1": 449, "symmetry": "B3u", "allowed_in": "infrared", "gruneisen_parameter": 0.99, "slope_cm-1_per_GPa": 2.8, "kinetic_energy_and_motion": "O 80%, Sn 19%"}, {"frequency_cm-1": 500, "symmetry": "B1g", "allowed_in": "Raman", "gruneisen_parameter": 2.81, "slope_cm-1_per_GPa": 8.7, "kinetic_energy_and_motion": "O 100%; stretches Sn–O"}, {"frequency_cm-1": 502, "symmetry": "B3g", "allowed_in": "Raman", "gruneisen_parameter": 2.8, "slope_cm-1_per_GPa": 8.7, "kinetic_energy_and_motion": "O 100%; stretches Sn–O"}, {"frequency_cm-1": 505, "symmetry": "Ag", "allowed_in": "Raman", "gruneisen_parameter": 2.74, "slope_cm-1_per_GPa": 8.5, "kinetic_energy_and_motion": "O 100%; stretches Sn–O"}, {"frequency_cm-1": 625, "symmetry": "B2u", "allowed_in": "infrared", "gruneisen_parameter": 2.06, "slope_cm-1_per_GPa": 8.0, "kinetic_energy_and_motion": "O 95%; stretches Sn–O"}, {"frequency_cm-1": 626, "symmetry": "B3u", "allowed_in": "infrared", "gruneisen_parameter": 2.05, "slope_cm-1_per_GPa": 7.9, "kinetic_energy_and_motion": "O 95%; stretches Sn–O"}, {"frequency_cm-1": 629, "symmetry": "Au", "allowed_in": "neither Raman nor infrared", "gruneisen_parameter": 2.1, "slope_cm-1_per_GPa": 8.1, "kinetic_energy_and_motion": "O 95%; stretches Sn–O"}, {"frequency_cm-1": 635, "symmetry": "B2u", "allowed_in": "infrared", "gruneisen_parameter": 2.04, "slope_cm-1_per_GPa": 8.0, "kinetic_energy_and_motion": "O 95%; stretches Sn–O"}, {"frequency_cm-1": 636, "symmetry": "Au", "allowed_in": "neither Raman nor infrared", "gruneisen_parameter": 2.06, "slope_cm-1_per_GPa": 8.1, "kinetic_energy_and_motion": "O 95%; stretches Sn–O"}, {"frequency_cm-1": 642, "symmetry": "B1u", "allowed_in": "infrared", "gruneisen_parameter": 2.0, "slope_cm-1_per_GPa": 7.9, "kinetic_energy_and_motion": "O 95%; stretches Sn–O"}, {"frequency_cm-1": 696, "symmetry": "B1g", "allowed_in": "Raman", "gruneisen_parameter": 1.63, "slope_cm-1_per_GPa": 7.0, "kinetic_energy_and_motion": "O 99%; stretches Sn–O"}, {"frequency_cm-1": 731, "symmetry": "B2g", "allowed_in": "Raman", "gruneisen_parameter": 1.59, "slope_cm-1_per_GPa": 7.2, "kinetic_energy_and_motion": "O 100%; stretches Sn–O"}, {"frequency_cm-1": 751, "symmetry": "B3g", "allowed_in": "Raman", "gruneisen_parameter": 1.59, "slope_cm-1_per_GPa": 7.3, "kinetic_energy_and_motion": "O 100%; stretches Sn–O"}], "bulk_modulus_GPa": 162, "percent_change_of_axes_for_1_percent_of_volume": {"a": 0.36, "b": 0.33, "c": 0.31}}, "ground_state": {"method": "r²SCAN", "program": "dft", "energy_above_hull_meV_per_atom": 0, "magnetic_order": "none"}, "notes_on_the_results": {"notes": ["A separate calculation of its harmonic spectrum, by frozen waves, found no imaginary mode at its own wavevectors."]}, "run_times": {"this_property": ["r²SCAN relaxation in a fixed cell, 8 runs (20 atoms, 150 k-points): from 12 s (1 step) to 22 s (4 steps) on 16 vCPUs (AMD EPYC), summing to 2.0 min.", "r²SCAN DFPT Γ-point phonons with their ground state, 3 runs (20 atoms, 72 k-points): 34 to 52 s each on 16 vCPUs (AMD EPYC), summing to 2.2 min.", "Together these used 67 vCPU-minutes."]}}